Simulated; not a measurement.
{"formula": "MgSnF4", "space_group": "Cmc2_1", "property": "relaxed structure and formation energy", "method": {"name": "r²SCAN", "program": "dft", "known_error": "On oxides and halides in our tests, it missed measured formation enthalpies by 0.07 eV per atom and volumes by 1% on average. Its competing phases and elements may have used any of our builds. Put on one zero, their energies agreed within 0.13 meV per atom in nine of ten, but about one magnetic run in fifty ended in another state."}, "notes": ["The values with spin–orbit coupling rest on a further run, with no atom moved. All the others leave it out.", "The hull is built from a list of measured and predicted phases of these elements, in the same method. Most of those were relaxed by a learned potential and then loosely by DFT, which in a few left the potential's cell as it was.", "A label such as F1 counts that element's sites, in the structure's order.", "The formation energy is relative to hcp Mg, grey Sn and F₂ molecules.", "The gap of a halide in r²SCAN is typically 25 to 35% too narrow, by our tests."], "values": {"formation_energy_eV_per_atom": -3.087, "energy_above_hull_meV_per_atom": 34, "cohesive_energy_eV_per_atom": 4.5, "band_gap_eV": 4.9, "gap_is_direct": false, "least_direct_gap_eV": 5.05, "density_g_per_cm3": 4.35, "volume_Å3_per_atom": 13.95, "magnetic_order": "none", "formation_energy_with_spin_orbit_eV_per_atom": -3.081, "band_gap_with_spin_orbit_eV": 4.86, "least_direct_gap_with_spin_orbit_eV": 5.02, "dimensions_of_bonding": 3, "is_polar": true, "nearest_neighbours_Å": {"Mg–F": 1.9, "Sn–F": 2.11}, "neighbours": {"Mg": "6 F at 1.90 to 2.10 Å [MgF₆ octahedron, uneven bonds, angles 78 to 102°]", "Sn": "4 F (1 at 2.11, 1 at 2.25 and 2 at 2.27 Å) [SnF₄, all to one side, with angles of 70, 75, 89 and 130°]", "F1": "2 Mg at 1.90 and 1.94 Å (166° apart)", "F2": "1 Mg at 2.02 Å and 2 Sn at 2.27 Å", "F3": "1 Mg at 1.99 Å and 1 Sn at 2.11 Å", "F4": "2 Mg at 2.10 Å and 1 Sn at 2.25 Å"}, "shortest_distances_of_other_pairs_Å": {"Mg–Sn": 3.38, "Mg–Mg": 3.81}, "lowest_mixture_of_other_formulas": [{"formula": "MgF2", "space_group": "P4_2/mnm", "share_of_atoms": 0.5, "formation_energy_eV_per_atom": -3.835, "structure_is_from": "the Materials Project"}, {"formula": "SnF2", "space_group": "Pbcn", "share_of_atoms": 0.5, "formation_energy_eV_per_atom": -2.406, "structure_is_from": "our own calculations"}], "energy_above_that_mixture_meV_per_atom": 34}, "structure": {"cell": {"a": 4.115, "b": 14.284, "c": 5.696}, "sites": [["Mg", "4a", 0, 0.0886, 0], ["Sn", "4a", 0, 0.3443, 0.0614], ["F", "4a", 0, 0.0132, 0.2747], ["F", "4a", 0, 0.1759, 0.7204], ["F", "4a", 0, 0.2059, 0.1893], ["F", "4a", 0, 0.3949, 0.4348]], "relaxed_in": "r²SCAN", "before_relaxation": {"source": "a calculated one from the Alexandria database", "space_group": "Cmc2_1", "cell": {"a": 4.179, "b": 14.656, "c": 5.694}, "sites": [["Mg", "4a", 0, 0.0869, 0], ["Sn", "4a", 0, 0.3425, 0.0497], ["F", "4a", 0, 0.0202, 0.2928], ["F", "4a", 0, 0.1715, 0.7152], ["F", "4a", 0, 0.2049, 0.1877], ["F", "4a", 0, 0.3988, 0.4331]]}}, "notes_on_the_results": {"notes": ["DFT reaches this structure both by itself and after a learned potential has taken the relaxation's first steps. No distortion of lower symmetry was looked for, except any that an order of spins or orbitals brings, so the crystal may be unstable against one.", "Through its 6 F, Mg shares edges with 2 Sn, and corners with 4 Mg (Mg–F–Mg 156 to 166°) and 1 Sn. Through its 4 F, Sn shares edges with 2 Mg, and corners with 1 Mg and 2 Sn (Sn–F–Sn 130°).", "Another structure of this formula, one from Alexandria in space group P-1, lies 6 meV per atom below the crystal. That structure has a formation energy of −3.093 eV per atom and 13.3 Å³ per atom, and is listed with 12 atoms in its primitive cell. On its own mesh of k-points, that structure's gap is 4.0 eV in r²SCAN.", "The SnF₂ in the mixture lies 4 meV per atom below a measured form, which is in space group C2/c (COD 1523455).", "No moments survive from a start with parallel spins.", "The band gap is indirect, from a point near k = (0.43, 0.94, 0.38) to a point near k = (0, 1, 0.43). The least direct gap lies at a point near k = (0, 1, 0.43). Here k is in the reciprocal axes of the conventional cell."]}, "run_times": {"relaxation_and_ground_state": ["The learned potential PET-MAD, first guess at the structure, which DFT may not use (12 atoms): 10 s on 4 vCPUs (Intel Xeon).", "r²SCAN single point, 4 runs (12 atoms): from 7 s (48 k-points) to 17 s (216 k-points) on 4 vCPUs (AMD EPYC), summing to 49 s.", "r²SCAN relaxation, 2 runs (12 atoms, 6 steps): 13 s (36 k-points) and 21 s (48 k-points) on 4 vCPUs (AMD EPYC).", "r²SCAN single point with band energies, 3 runs (12 atoms, 48 k-points): from 13 s (bands at 43 k-points) to 20 s (bands at 41 k-points) on 4 vCPUs (AMD EPYC), summing to 53 s.", "r²SCAN+SOC single point with band energies (12 atoms, 48 k-points, bands at 13 k-points): 8 s on 16 vCPUs (AMD EPYC).", "Together these used 12 vCPU-minutes."]}}